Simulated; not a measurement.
{"formula": "FeNi8Ge2", "space_group": "Immm", "property": "magnetic ground state among collinear orders", "method": {"name": "r²SCAN", "program": "dft", "known_error": "On metals of V to Ni other than oxides and halides in our tests, it told rightly whether a magnet has a net moment or is an antiferromagnet in 82 of 96, made strong magnets' net moments 14% too large on average, and gave moments to 13 of 22 that have no magnetic order. Its competing phases and elements may have used any of our builds. Put on one zero, their energies agreed within 0.13 meV per atom in nine of ten, but about one magnetic run in fifty ended in another state."}, "notes": ["The moments are spins alone, and a site's is that within a sphere whose radius is about 0.4 of its atom's shortest bond.", "A label such as Ni1 counts that element's sites, in the structure's order.", "r²SCAN puts the magnetic metals Cr, Fe and Co too low in energy beside many of their compounds, so one that has been made can seem unstable, most of all where that element is among its competing phases.", "Plain r²SCAN's moments in the antiferromagnetic metals that we tested were about right where the measured ones are large, but 1 to 2 μB too high where those are about 2 μB or less. Plain r²SCAN also gives moments, small or large, to many metals that have no magnetic order."], "caution": "Some of these results are doubtful; see the notes after them.", "structure": {"cell": {"a": 3.655, "b": 6.457, "c": 10.72}, "sites": [["Fe", "2a", 0, 0, 0], ["Ni", "4h", 0, 0.214, 0.5], ["Ni", "4j", 0.5, 0, 0.1503], ["Ni", "8l", 0, 0.2692, 0.161], ["Ge", "4i", 0, 0, 0.3172]], "relaxed_in": "r²SCAN", "starting_structure": "a calculated one from the Alexandria database"}, "values": {"magnetic_order": "antiferromagnetic", "kind_of_order_is_decided_in_this_method": true, "net_moment_μB_per_formula_unit": 0.0, "site_moments_μB": {"Fe": [3.19, -3.19], "Ni1": [0.41, -0.41], "Ni2": [0.54, -0.54], "Ni3": [0.18, -0.18]}, "list_of_orders": [{"order": "the ground state's order (spins opposed in none of the Fe–Fe pairs at 3.64 Å, none at 6.48 Å and all at 6.52 Å)", "energy_meV_per_magnetic_atom": -15.2}, {"order": "spins opposed in none of the Fe–Fe pairs at 3.64 Å, all at 6.48 Å and half at 6.52 Å", "energy_meV_per_magnetic_atom": -5.7}, {"order": "parallel spins", "energy_meV_per_magnetic_atom": 0}, {"order": "spins opposed in half of the Fe–Fe pairs at 3.64 Å, none at 6.48 Å and 3/4 at 6.52 Å", "energy_meV_per_magnetic_atom": 22}, {"order": "spins opposed in all of the Fe–Fe pairs at 3.64 Å, none at 6.48 Å and half at 6.52 Å", "energy_meV_per_magnetic_atom": 50}]}, "ground_state": {"method": "r²SCAN", "program": "dft", "energy_above_hull_meV_per_atom": 72}, "notes_on_the_results": {"notes": ["By their coarse meshes of k-points, the list's energies can be several meV off.", "Spins are parallel out to 3.65 Å, and opposed in all of the Ni2–Ni2 pairs at 4.28 Å and in none at 4.87 Å. That leaves out the Ni atoms with smaller moments. The spins form alternating (010) layers, 3.2 Å apart.", "This is the lowest state found from nine collinear starts. The list's distances and energies, per magnetic atom, are from rougher runs with fewer k-points, on the structure relaxed from parallel spins. With the two compared states relaxed and with the full k-points, this state lies 16.8 meV per magnetic atom below parallel spins. The list leaves out further states, from +28 up. The atoms that count as magnetic here are all of the Fe and 1/4 of the Ni."]}}